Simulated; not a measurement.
{"formula": "MoNiGe", "space_group": "Pnma", "property": "optical response and colour of a metal", "method": {"name": "r²SCAN", "program": "dft", "known_error": "In our tests on 21 metals, its reflectance near 633 nm missed the measured one by 4 percentage points in the median, but by 19 to 28 in copper, TiN and AuAl₂, and in an earlier test by 38 in VN."}, "notes": ["The spectrum is that of independent particles, without local fields or spin–orbit coupling. The free electrons' damping isn't calculated, but taken as 0.1 eV. The transitions between bands are smeared by 0.1 eV, and their lifetimes, which would smooth peaks and dips, are left out.", "A reflectance is a flat surface's at normal incidence, and the colour is that of its mirror reflection in daylight. They and ε are means over polarisations. The film is free-standing and has that mean ε, and the sunlight is AM1.5G. The sphere is far smaller than the wavelength, and a value for a range is a mean over photon energy.", "The lowest plasmon is taken as the first energy at which ε₁ rises through zero with an ε₂ under 2, or under 5 if that zero is sharp. The strongest peak of energy loss can lie far higher. Over 8 eV ε₁ often grazes zero, so the plasmon can be many eV wide, and another zero could have counted. Its energy hasn't been tested against measurement."], "values": {"unscreened_plasma_energy_of_free_electrons_eV": 2.02, "least_unscreened_plasma_energy_over_polarisations_eV": 1.59, "polarisation_of_plasmon_and_onset": "along c", "lowest_plasmon_eV": 21.41, "interband_onset_eV": null, "reflectance_percent": {"450 nm": 50, "550 nm": 54, "633 nm": 56, "650 nm": 55}, "permittivity_at_633_nm": {"ε1": 4.1, "ε2": 26}, "interband_ε2": {"0.5 eV": 73, "0.75 eV": 57, "1 eV": 37, "1.25 eV": 28, "1.5 eV": 27, "2 eV": 25, "3 eV": 17, "5 eV": 11}, "colour_CIELAB": {"L*": 78, "a*": -1, "b*": 4, "C*": 4}, "sunlight_absorbed_by_an_opaque_piece_percent": 44, "daylight_through_a_10_nm_film_percent": 20, "width_of_hyperbolic_range_eV": 0.0, "absorption_of_a_small_sphere_in_water_um2_per_um3": {"400 to 700 nm": 12, "700 to 1350 nm": 4.4}, "mean_interband_ε2_from_800_to_2500_nm": 42}, "structure": {"cell": {"a": 6.164, "b": 3.639, "c": 7.165}, "sites": [["Mo", "4c", 0.0208, 0.25, 0.161], ["Ni", "4c", 0.1577, 0.25, 0.5675], ["Ge", "4c", 0.2849, 0.25, 0.8741]], "relaxed_in": "r²SCAN", "starting_structure": "a calculated one from the Open Quantum Materials Database"}, "ground_state": {"method": "r²SCAN", "program": "dft", "energy_above_hull_meV_per_atom": 43, "magnetic_order": "none"}, "notes_on_the_results": {"notes": ["The free electrons' plasma energy is 2.02 eV (2.2 along a, 1.6 along b and 2.2 along c). The plasmon is given for light polarised along c, where the crystal conducts best. That polarisation's ε₁ first rises through zero at 0.49 eV, but with an ε₂ of 71 that is too damped to count as a plasmon. The lowest zero that is sharp, or has little loss, is the plasmon at 21.41 eV.", "For light polarised along c, the ε₂ of the transitions between bands is already over 1 at 0.3 eV, the lowest energy that is looked at, so no onset is given. A clear window, in which it stays under 1 just above the plasmon, is looked for only where the plasmon lies under 5 eV.", "At 633 nm, depending on the polarisation, it reflects 57% along a, 54% along b and 56% along c, a contrast of 3 points.", "The absorption of a small sphere of it in water has no strong, clear peak between 0.5 and 5 eV, but rises to 47 μm² per μm³ by 5 eV. The sphere's plasmon needs ε₁ near −3.5 and a small ε₂.", "From 4.00 eV to 4.75 eV, ε₁ is negative for one polarisation and positive for another, and that is the widest of several such stretches. But to count as hyperbolic it has to be larger in size than ε₂ in both, and no such range is 0.05 eV wide. Within that stretch it comes nearest at 4.52 eV, where ε is −2.3 + 11i along a, 1.3 + 13i along b and −1.0 + 12i along c."]}, "run_times": {"this_property": ["r²SCAN single point with independent-particle optics (12 atoms, 360 k-points, 180-point k-mesh for the optics, 184 bands, k·p interpolation between the k-points): 2.6 min on 4 vCPUs (Intel Xeon)."]}}